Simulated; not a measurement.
{"series": "Core levels after adsorption of SiH3(NiPr2) on the bare (100) faces of group IV", "what_changes": "the crystal", "about": "These values are gathered from the members' own records, and the series may have further members that aren't given here. A pair of members is compared in the methods that have both. The methods disagree on it if two put it in opposite orders, each by more than any stated margin, and it's otherwise too close to tell if one is within that margin. Signs are counted likewise. A percentage is null where the mean size is within the margin. Agreement between methods doesn't show that they're right.", "quantities": [{"quantity": "Si 2p3/2 binding energy from the clean face's vacuum level, in eV", "methods_and_checks": ["Plane-wave PAW DFT in VASP 6.6.1, as the difference of total energies with and without a core hole, corrected on a surface for the hole's periodic images. Each functional takes the same structure, which r²SCAN+rVV10 in our DFT code relaxed, mostly from a learned potential's proposal. Each element's binding energies are tied to one measured line, so the functionals' agreement on their size shows little, and it's their changes between members that test them. The runs have a frozen core, and on our test molecules r²SCAN's 2p shifts of Al, Si, P and S were on average 6 to 7% larger than all-electron PySCF's, by up to 0.6 eV, and some metals' were off by as large a share or more. A small shift whose initial- and final-state parts nearly cancel can be off by a larger one. A member with unlike atoms of an element gives the sort that its note names. Unless the quantity names an element, that atom can be of another element from one member to the next, as the one that binds comes first. Outside metals each face has its own zero, its vacuum level, so a change of binding energy between faces includes that of their potentials, and spectra wouldn't show it as it stands. Members can differ in their site and coverage, and their own records have the known errors."], "members": [{"member": "bare Si(100), with buckled dimers (p(2×2))", "note": "2p3/2 of Si in SiH3(NiPr2), bonded to 3 H and N; its sort is unchecked against measurements", "r²SCAN": 106.41, "HSE06": 106.51, "PBEsol": 106.25}, {"member": "bare Ge(100), with buckled dimers (p(2×2))", "note": "2p3/2 of Si in SiH3(NiPr2), bonded to 3 H and N; its sort is unchecked against measurements", "r²SCAN": 106.03, "HSE06": 106.09, "PBEsol": 105.87}], "agreement": {"margin": 0.1, "all methods": {"on_each_member's_sign": {"agree": 2, "disagree": 0}, "on_each_pair's_order": {"agree": 1, "disagree": 0}}, "HSE06 against r²SCAN": {"on_each_member's_sign": {"agree": 2, "disagree": 0}, "on_each_pair's_order": {"agree": 1, "disagree": 0}, "mean_difference": 0.08, "mean_absolute_difference_as_percent_of_the_mean_size": 0.1, "mean_absolute_difference_in_changes_between_members_as_percent_of_their_mean_size": 10.5}, "PBEsol against r²SCAN": {"on_each_member's_sign": {"agree": 2, "disagree": 0}, "on_each_pair's_order": {"agree": 1, "disagree": 0}, "mean_difference": -0.16, "mean_absolute_difference_as_percent_of_the_mean_size": 0.2, "mean_absolute_difference_in_changes_between_members_as_percent_of_their_mean_size": 0.0}}}, {"quantity": "shift from free SiH3(NiPr2)'s Si bonded to 3 H and N, in eV", "methods_and_checks": ["Plane-wave PAW DFT in VASP 6.6.1, as the difference of total energies with and without a core hole, corrected on a surface for the hole's periodic images. Each functional takes the same structure, which r²SCAN+rVV10 in our DFT code relaxed, mostly from a learned potential's proposal. Each element's binding energies are tied to one measured line, so the functionals' agreement on their size shows little, and it's their changes between members that test them. The runs have a frozen core, and on our test molecules r²SCAN's 2p shifts of Al, Si, P and S were on average 6 to 7% larger than all-electron PySCF's, by up to 0.6 eV, and some metals' were off by as large a share or more. A small shift whose initial- and final-state parts nearly cancel can be off by a larger one. A member with unlike atoms of an element gives the sort that its note names. Unless the quantity names an element, that atom can be of another element from one member to the next, as the one that binds comes first. Outside metals each face has its own zero, its vacuum level, so a change of binding energy between faces includes that of their potentials, and spectra wouldn't show it as it stands. Members can differ in their site and coverage, and their own records have the known errors."], "members": [{"member": "bare Si(100), with buckled dimers (p(2×2))", "note": "2p3/2 of Si in SiH3(NiPr2), bonded to 3 H and N; counted from free SiH3(NiPr2)'s Si bonded to 3 H and N; its sort is unchecked against measurements", "r²SCAN": 0.0, "HSE06": 0.07, "PBEsol": -0.14}, {"member": "bare Ge(100), with buckled dimers (p(2×2))", "note": "2p3/2 of Si in SiH3(NiPr2), bonded to 3 H and N; counted from free SiH3(NiPr2)'s Si bonded to 3 H and N; its sort is unchecked against measurements", "r²SCAN": -0.38, "HSE06": -0.35, "PBEsol": -0.51}], "agreement": {"margin": 0.1, "all methods": {"on_each_member's_sign": {"agree": 1, "disagree": 0, "too_close_to_tell": 1}, "on_each_pair's_order": {"agree": 1, "disagree": 0}}, "HSE06 against r²SCAN": {"on_each_member's_sign": {"agree": 1, "disagree": 0, "too_close_to_tell": 1}, "on_each_pair's_order": {"agree": 1, "disagree": 0}, "mean_difference": 0.05, "mean_absolute_difference_as_percent_of_the_mean_size": 26.3, "mean_absolute_difference_in_changes_between_members_as_percent_of_their_mean_size": 10.5}, "PBEsol against r²SCAN": {"on_each_member's_sign": {"agree": 1, "disagree": 0, "too_close_to_tell": 1}, "on_each_pair's_order": {"agree": 1, "disagree": 0}, "mean_difference": -0.135, "mean_absolute_difference_as_percent_of_the_mean_size": 71.1, "mean_absolute_difference_in_changes_between_members_as_percent_of_their_mean_size": 2.6}}}, {"quantity": "N 1s binding energy from the clean face's vacuum level, in eV", "methods_and_checks": ["Plane-wave PAW DFT in VASP 6.6.1, as the difference of total energies with and without a core hole, corrected on a surface for the hole's periodic images. Each functional takes the same structure, which r²SCAN+rVV10 in our DFT code relaxed, mostly from a learned potential's proposal. Each element's binding energies are tied to one measured line, so the functionals' agreement on their size shows little, and it's their changes between members that test them. The runs have a frozen core, and on our test molecules r²SCAN's 2p shifts of Al, Si, P and S were on average 6 to 7% larger than all-electron PySCF's, by up to 0.6 eV, and some metals' were off by as large a share or more. A small shift whose initial- and final-state parts nearly cancel can be off by a larger one. A member with unlike atoms of an element gives the sort that its note names. Unless the quantity names an element, that atom can be of another element from one member to the next, as the one that binds comes first. Outside metals each face has its own zero, its vacuum level, so a change of binding energy between faces includes that of their potentials, and spectra wouldn't show it as it stands. Members can differ in their site and coverage, and their own records have the known errors."], "members": [{"member": "bare Si(100), with buckled dimers (p(2×2))", "note": "1s of N in SiH3(NiPr2), bonded to 2 C and Si; its sort is unchecked against measurements", "r²SCAN": 403.73, "HSE06": 403.75, "PBEsol": 403.8}, {"member": "bare Ge(100), with buckled dimers (p(2×2))", "note": "1s of N in SiH3(NiPr2), bonded to 2 C and Si; its sort is unchecked against measurements", "r²SCAN": 403.42, "HSE06": 403.42, "PBEsol": 403.51}], "agreement": {"margin": 0.1, "all methods": {"on_each_member's_sign": {"agree": 2, "disagree": 0}, "on_each_pair's_order": {"agree": 1, "disagree": 0}}, "HSE06 against r²SCAN": {"on_each_member's_sign": {"agree": 2, "disagree": 0}, "on_each_pair's_order": {"agree": 1, "disagree": 0}, "mean_difference": 0.01, "mean_absolute_difference_as_percent_of_the_mean_size": 0.0, "mean_absolute_difference_in_changes_between_members_as_percent_of_their_mean_size": 6.5}, "PBEsol against r²SCAN": {"on_each_member's_sign": {"agree": 2, "disagree": 0}, "on_each_pair's_order": {"agree": 1, "disagree": 0}, "mean_difference": 0.08, "mean_absolute_difference_as_percent_of_the_mean_size": 0.0, "mean_absolute_difference_in_changes_between_members_as_percent_of_their_mean_size": 6.5}}}, {"quantity": "shift from free SiH3(NiPr2)'s N bonded to 2 C and Si, in eV", "methods_and_checks": ["Plane-wave PAW DFT in VASP 6.6.1, as the difference of total energies with and without a core hole, corrected on a surface for the hole's periodic images. Each functional takes the same structure, which r²SCAN+rVV10 in our DFT code relaxed, mostly from a learned potential's proposal. Each element's binding energies are tied to one measured line, so the functionals' agreement on their size shows little, and it's their changes between members that test them. The runs have a frozen core, and on our test molecules r²SCAN's 2p shifts of Al, Si, P and S were on average 6 to 7% larger than all-electron PySCF's, by up to 0.6 eV, and some metals' were off by as large a share or more. A small shift whose initial- and final-state parts nearly cancel can be off by a larger one. A member with unlike atoms of an element gives the sort that its note names. Unless the quantity names an element, that atom can be of another element from one member to the next, as the one that binds comes first. Outside metals each face has its own zero, its vacuum level, so a change of binding energy between faces includes that of their potentials, and spectra wouldn't show it as it stands. Members can differ in their site and coverage, and their own records have the known errors."], "members": [{"member": "bare Si(100), with buckled dimers (p(2×2))", "note": "1s of N in SiH3(NiPr2), bonded to 2 C and Si; counted from free SiH3(NiPr2)'s N bonded to 2 C and Si; its sort is unchecked against measurements", "r²SCAN": 0.1, "HSE06": 0.09, "PBEsol": 0.0}, {"member": "bare Ge(100), with buckled dimers (p(2×2))", "note": "1s of N in SiH3(NiPr2), bonded to 2 C and Si; counted from free SiH3(NiPr2)'s N bonded to 2 C and Si; its sort is unchecked against measurements", "r²SCAN": -0.21, "HSE06": -0.24, "PBEsol": -0.3}], "agreement": {"margin": 0.1, "all methods": {"on_each_member's_sign": {"agree": 1, "disagree": 0, "too_close_to_tell": 1}, "on_each_pair's_order": {"agree": 1, "disagree": 0}}, "HSE06 against r²SCAN": {"on_each_member's_sign": {"agree": 1, "disagree": 0, "too_close_to_tell": 1}, "on_each_pair's_order": {"agree": 1, "disagree": 0}, "mean_difference": -0.02, "mean_absolute_difference_as_percent_of_the_mean_size": 12.9, "mean_absolute_difference_in_changes_between_members_as_percent_of_their_mean_size": 6.5}, "PBEsol against r²SCAN": {"on_each_member's_sign": {"agree": 1, "disagree": 0, "too_close_to_tell": 1}, "on_each_pair's_order": {"agree": 1, "disagree": 0}, "mean_difference": -0.095, "mean_absolute_difference_as_percent_of_the_mean_size": 61.3, "mean_absolute_difference_in_changes_between_members_as_percent_of_their_mean_size": 3.2}}}, {"quantity": "C 1s binding energy from the clean face's vacuum level, in eV", "methods_and_checks": ["Plane-wave PAW DFT in VASP 6.6.1, as the difference of total energies with and without a core hole, corrected on a surface for the hole's periodic images. Each functional takes the same structure, which r²SCAN+rVV10 in our DFT code relaxed, mostly from a learned potential's proposal. Each element's binding energies are tied to one measured line, so the functionals' agreement on their size shows little, and it's their changes between members that test them. The runs have a frozen core, and on our test molecules r²SCAN's 2p shifts of Al, Si, P and S were on average 6 to 7% larger than all-electron PySCF's, by up to 0.6 eV, and some metals' were off by as large a share or more. A small shift whose initial- and final-state parts nearly cancel can be off by a larger one. A member with unlike atoms of an element gives the sort that its note names. Unless the quantity names an element, that atom can be of another element from one member to the next, as the one that binds comes first. Outside metals each face has its own zero, its vacuum level, so a change of binding energy between faces includes that of their potentials, and spectra wouldn't show it as it stands. Members can differ in their site and coverage, and their own records have the known errors."], "members": [{"member": "bare Si(100), with buckled dimers (p(2×2))", "note": "1s of C in SiH3(NiPr2), bonded to H, N and 2 C; its sort is unchecked against measurements", "r²SCAN": 291.16, "HSE06": 291.18, "PBEsol": 291.14}, {"member": "bare Ge(100), with buckled dimers (p(2×2))", "note": "1s of C in SiH3(NiPr2), bonded to H, N and 2 C; its sort is unchecked against measurements", "r²SCAN": 291.02, "HSE06": 291.02, "PBEsol": 291.01}], "agreement": {"margin": 0.1, "all methods": {"on_each_member's_sign": {"agree": 2, "disagree": 0}, "on_each_pair's_order": {"agree": 1, "disagree": 0}}, "HSE06 against r²SCAN": {"on_each_member's_sign": {"agree": 2, "disagree": 0}, "on_each_pair's_order": {"agree": 1, "disagree": 0}, "mean_difference": 0.01, "mean_absolute_difference_as_percent_of_the_mean_size": 0.0, "mean_absolute_difference_in_changes_between_members_as_percent_of_their_mean_size": 14.3}, "PBEsol against r²SCAN": {"on_each_member's_sign": {"agree": 2, "disagree": 0}, "on_each_pair's_order": {"agree": 1, "disagree": 0}, "mean_difference": -0.015, "mean_absolute_difference_as_percent_of_the_mean_size": 0.0, "mean_absolute_difference_in_changes_between_members_as_percent_of_their_mean_size": 7.1}}}, {"quantity": "shift from free SiH3(NiPr2)'s C bonded to H, N and 2 C, in eV", "methods_and_checks": ["Plane-wave PAW DFT in VASP 6.6.1, as the difference of total energies with and without a core hole, corrected on a surface for the hole's periodic images. Each functional takes the same structure, which r²SCAN+rVV10 in our DFT code relaxed, mostly from a learned potential's proposal. Each element's binding energies are tied to one measured line, so the functionals' agreement on their size shows little, and it's their changes between members that test them. The runs have a frozen core, and on our test molecules r²SCAN's 2p shifts of Al, Si, P and S were on average 6 to 7% larger than all-electron PySCF's, by up to 0.6 eV, and some metals' were off by as large a share or more. A small shift whose initial- and final-state parts nearly cancel can be off by a larger one. A member with unlike atoms of an element gives the sort that its note names. Unless the quantity names an element, that atom can be of another element from one member to the next, as the one that binds comes first. Outside metals each face has its own zero, its vacuum level, so a change of binding energy between faces includes that of their potentials, and spectra wouldn't show it as it stands. Members can differ in their site and coverage, and their own records have the known errors."], "members": [{"member": "bare Si(100), with buckled dimers (p(2×2))", "note": "1s of C in SiH3(NiPr2), bonded to H, N and 2 C; counted from free SiH3(NiPr2)'s C bonded to H, N and 2 C; its sort is unchecked against measurements", "r²SCAN": -0.2, "HSE06": -0.22, "PBEsol": -0.28}, {"member": "bare Ge(100), with buckled dimers (p(2×2))", "note": "1s of C in SiH3(NiPr2), bonded to H, N and 2 C; counted from free SiH3(NiPr2)'s C bonded to H, N and 2 C; its sort is unchecked against measurements", "r²SCAN": -0.34, "HSE06": -0.39, "PBEsol": -0.42}], "agreement": {"margin": 0.1, "all methods": {"on_each_member's_sign": {"agree": 2, "disagree": 0}, "on_each_pair's_order": {"agree": 1, "disagree": 0}}, "HSE06 against r²SCAN": {"on_each_member's_sign": {"agree": 2, "disagree": 0}, "on_each_pair's_order": {"agree": 1, "disagree": 0}, "mean_difference": -0.035, "mean_absolute_difference_as_percent_of_the_mean_size": 13.0, "mean_absolute_difference_in_changes_between_members_as_percent_of_their_mean_size": 21.4}, "PBEsol against r²SCAN": {"on_each_member's_sign": {"agree": 2, "disagree": 0}, "on_each_pair's_order": {"agree": 1, "disagree": 0}, "mean_difference": -0.08, "mean_absolute_difference_as_percent_of_the_mean_size": 29.6, "mean_absolute_difference_in_changes_between_members_as_percent_of_their_mean_size": 0.0}}}, {"quantity": "shift from free SiH3(NiPr2)'s C bonded to 3 H and C, in eV", "methods_and_checks": ["Plane-wave PAW DFT in VASP 6.6.1, as the difference of total energies with and without a core hole, corrected on a surface for the hole's periodic images. Each functional takes the same structure, which r²SCAN+rVV10 in our DFT code relaxed, mostly from a learned potential's proposal. Each element's binding energies are tied to one measured line, so the functionals' agreement on their size shows little, and it's their changes between members that test them. The runs have a frozen core, and on our test molecules r²SCAN's 2p shifts of Al, Si, P and S were on average 6 to 7% larger than all-electron PySCF's, by up to 0.6 eV, and some metals' were off by as large a share or more. A small shift whose initial- and final-state parts nearly cancel can be off by a larger one. A member with unlike atoms of an element gives the sort that its note names. Unless the quantity names an element, that atom can be of another element from one member to the next, as the one that binds comes first. Outside metals each face has its own zero, its vacuum level, so a change of binding energy between faces includes that of their potentials, and spectra wouldn't show it as it stands. Members can differ in their site and coverage, and their own records have the known errors."], "members": [{"member": "bare Si(100), with buckled dimers (p(2×2))", "note": "1s of C in SiH3(NiPr2), bonded to 3 H and C; counted from free SiH3(NiPr2)'s C bonded to 3 H and C; its sort is unchecked against measurements", "r²SCAN": -0.38, "HSE06": -0.41, "PBEsol": -0.47}, {"member": "bare Ge(100), with buckled dimers (p(2×2))", "note": "1s of C in SiH3(NiPr2), bonded to 3 H and C; counted from free SiH3(NiPr2)'s C bonded to 3 H and C (the one at 290.21 eV in r²SCAN, 1.53 Å from its heavy neighbour); its sort is unchecked against measurements. Of its like atoms that share a line, only the one with the hole gives the shift. They differ in the gas, so a step to another member can include a change of atom.", "r²SCAN": -0.11, "HSE06": -0.15, "PBEsol": -0.19}], "agreement": {"margin": 0.1, "all methods": {"on_each_member's_sign": {"agree": 2, "disagree": 0}, "on_each_pair's_order": {"agree": 1, "disagree": 0}}, "HSE06 against r²SCAN": {"on_each_member's_sign": {"agree": 2, "disagree": 0}, "on_each_pair's_order": {"agree": 1, "disagree": 0}, "mean_difference": -0.035, "mean_absolute_difference_as_percent_of_the_mean_size": 14.3, "mean_absolute_difference_in_changes_between_members_as_percent_of_their_mean_size": 3.7}, "PBEsol against r²SCAN": {"on_each_member's_sign": {"agree": 2, "disagree": 0}, "on_each_pair's_order": {"agree": 1, "disagree": 0}, "mean_difference": -0.085, "mean_absolute_difference_as_percent_of_the_mean_size": 34.7, "mean_absolute_difference_in_changes_between_members_as_percent_of_their_mean_size": 3.7}}}, {"quantity": "shift from the substrate's own line, of a surface atom that the species has changed, in eV", "methods_and_checks": ["Plane-wave PAW DFT in VASP 6.6.1, as the difference of total energies with and without a core hole, corrected on a surface for the hole's periodic images. Each functional takes the same structure, which r²SCAN+rVV10 in our DFT code relaxed, mostly from a learned potential's proposal. Each element's binding energies are tied to one measured line, so the functionals' agreement on their size shows little, and it's their changes between members that test them. The runs have a frozen core, and on our test molecules r²SCAN's 2p shifts of Al, Si, P and S were on average 6 to 7% larger than all-electron PySCF's, by up to 0.6 eV, and some metals' were off by as large a share or more. A small shift whose initial- and final-state parts nearly cancel can be off by a larger one. A member with unlike atoms of an element gives the sort that its note names. Unless the quantity names an element, that atom can be of another element from one member to the next, as the one that binds comes first. Outside metals each face has its own zero, its vacuum level, so a change of binding energy between faces includes that of their potentials, and spectra wouldn't show it as it stands. Members can differ in their site and coverage, and their own records have the known errors."], "members": [{"member": "bare Si(100), with buckled dimers (p(2×2))", "note": "2p3/2 of surface Si bonded to H and 3 Si; its sort is unchecked against measurements", "r²SCAN": 0.58, "HSE06": 0.67, "PBEsol": 0.51}, {"member": "bare Ge(100), with buckled dimers (p(2×2))", "note": "3d5/2 of surface Ge bonded to H and 3 Ge; its sort is unchecked against measurements", "r²SCAN": 0.32, "HSE06": 0.42, "PBEsol": 0.26}], "agreement": {"margin": 0.1, "all methods": {"on_each_member's_sign": {"agree": 2, "disagree": 0}, "on_each_pair's_order": {"agree": 1, "disagree": 0}}, "HSE06 against r²SCAN": {"on_each_member's_sign": {"agree": 2, "disagree": 0}, "on_each_pair's_order": {"agree": 1, "disagree": 0}, "mean_difference": 0.095, "mean_absolute_difference_as_percent_of_the_mean_size": 21.1, "mean_absolute_difference_in_changes_between_members_as_percent_of_their_mean_size": 3.8}, "PBEsol against r²SCAN": {"on_each_member's_sign": {"agree": 2, "disagree": 0}, "on_each_pair's_order": {"agree": 1, "disagree": 0}, "mean_difference": -0.065, "mean_absolute_difference_as_percent_of_the_mean_size": 14.4, "mean_absolute_difference_in_changes_between_members_as_percent_of_their_mean_size": 3.8}}}]}